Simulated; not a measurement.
{"formula": "CuGaAl", "space_group": "F-43m", "property": "relaxed structure and formation energy", "method": {"name": "r²SCAN", "program": "dft", "known_error": "On alloys and other crystals with few anions or none in our tests, it missed measured formation enthalpies by 0.05 eV per atom and volumes by 1.5% on average. Its competing phases and elements may have used one too. Put on one zero, their energies agreed within 0.13 meV per atom in nine of ten, but about one magnetic run in fifty ended in another state."}, "notes": ["A learned potential took the relaxation's first steps, and DFT finished it. No distortion of lower symmetry was looked for, except any that an order of spins or orbitals brings, so the crystal may be unstable against one.", "The hull is built from a list of measured and predicted phases of these elements, in the same method. Most of those were relaxed by a learned potential and then loosely by DFT, which in a few left the potential's cell as it was.", "In our tests the cohesive energies of 22 transition metals missed by 0.4 eV per atom on average, and a compound carries its elements' errors in proportion.", "The states at the Fermi level are averaged over about 0.1 eV.", "The formation energy is relative to fcc Cu, α-Ga and fcc Al.", "Our list of phases has no other structure of this formula, so none was compared."], "structure": {"cell": {"a": 5.718}, "sites": [["Cu", "4a", 0, 0, 0], ["Ga", "4c", 0.25, 0.25, 0.25], ["Al", "4d", 0.75, 0.75, 0.75]], "relaxed_in": "r²SCAN", "before_relaxation": {"source": "a calculated one from the Alexandria database", "space_group": "F-43m", "cell": {"a": 5.794}, "sites": [["Cu", "4a", 0, 0, 0], ["Ga", "4c", 0.25, 0.25, 0.25], ["Al", "4d", 0.75, 0.75, 0.75]]}}, "values": {"formation_energy_eV_per_atom": -0.168, "energy_above_hull_meV_per_atom": 0, "cohesive_energy_eV_per_atom": 3.61, "band_gap_eV": 0.0, "states_at_fermi_level_per_eV_per_atom": 0.25, "unenhanced_sommerfeld_coefficient_mJ_per_K2_per_mol_of_atoms": 0.6, "density_g_per_cm3": 5.69, "volume_Å3_per_atom": 15.58, "magnetic_order": "none", "dimensions_of_bonding": 3, "is_polar": false, "nearest_neighbours_Å": {"Cu–Al": 2.48, "Cu–Ga": 2.48}, "neighbours": {"Cu": "4 Ga at 2.48 Å and 4 Al at 2.48 Å", "Ga": "4 Cu at 2.48 Å and 6 Al at 2.86 Å", "Al": "4 Cu at 2.48 Å and 6 Ga at 2.86 Å"}, "lowest_mixture_of_other_formulas": [{"formula": "CuAl", "space_group": "C2/m", "share_of_atoms": 0.667, "formation_energy_eV_per_atom": -0.238, "structure_is_from": "the Materials Project"}, {"formula": "Ga", "share_of_atoms": 0.333}], "energy_above_that_mixture_meV_per_atom": -9}, "notes_on_the_results": {"notes": ["The relaxed crystal is itself among the listed phases, one from Alexandria.", "No lower state came from starting with parallel spins."]}, "run_times": {"relaxation_and_ground_state": ["The learned potential PET-MAD, first guess at the structure, which DFT may not use (3 atoms): 10 s on 4 vCPUs (Intel Xeon).", "r²SCAN single point, 4 runs (3 atoms): from 4 s (6×6×6 k-mesh, spin-polarised) to 7 s (9×9×9 k-mesh, spin-polarised, light settings) on 4 vCPUs (AMD EPYC), summing to 22 s.", "r²SCAN relaxation, 2 runs (3 atoms): 6 s (9×9×9 k-mesh, 4 steps) and 17 s (17×17×17 k-mesh, 5 steps) on 4 vCPUs (AMD EPYC).", "r²SCAN single point with band energies (3 atoms, 1,024 k-points, bands at 145 k-points): 8 s on 4 vCPUs (AMD EPYC).", "Together these used 4.2 vCPU-minutes."]}}